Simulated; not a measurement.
{"formula": "Ag2FeAlO4", "space_group": "P-3m1", "property": "band gap and magnetic moments under pressure", "method": {"name": "r²SCAN+U (U = 2.5 eV on Fe), from cells of slightly less and more volume with the shape and atoms relaxed, at 0 K", "program": "dft", "known_error": "In our tests of r²SCAN on nine mostly stiff crystals without moments, the gap's dE/d ln V was on average 1.0 eV from the measured one and its dE/dP 7 meV per GPa, though a soft crystal's error per GPa can be many times that, and those tests say nothing of a magnet's slopes."}, "notes": ["The remaining notes are on the crystal's structure and ground state.", "In our tests on oxides, the gap in r²SCAN with a U missed measured ones by 0.5 eV on average, and was about as often too wide as too narrow.", "r²SCAN+U can choose the wrong magnetic order, or give one to a crystal that really has none."], "caution": "Some of these results are doubtful; see the notes after them.", "values": {"gap_slope_with_pressure_meV_per_GPa": null, "gap_slope_with_log_volume_eV": null, "least_direct_gap_slope_with_log_volume_eV": -0.27, "log_moment_slope_with_log_volume": 0.07, "hydrostatic_bulk_modulus_GPa": 156}, "structure": {"cell": {"a": 2.955, "c": 12.394}, "sites": [["Ag", "2d", "1/3", "2/3", 0.2543], ["Fe", "1a", 0, 0, 0], ["Al", "1b", 0, 0, 0.5], ["O", "2d", "1/3", "2/3", 0.0857], ["O", "2d", "1/3", "2/3", 0.4245]], "relaxed_in": "r²SCAN+U (U = 2.5 eV on Fe)", "starting_structure": "a calculated one from the Open Quantum Materials Database"}, "ground_state": {"method": "r²SCAN+U", "program": "dft", "energy_above_hull_meV_per_atom": 18, "band_gap_eV": 1.6, "magnetic_order": "antiferromagnetic"}, "notes_on_the_results": {"notes": ["With 2% less and more volume (steps of 0.02 in ln V), and the shape and atoms relaxed, in the same magnetic order, the pressure changes by +3.25 and −2.98 GPa, which is a bulk modulus of 156 GPa. Each 1% of volume changes a by 0.40% and c by 0.19%.", "The r²SCAN+U gap changes by −4 meV when squeezed and by −4 meV when stretched. Those make no single slope. The squeezed side alone gives a dE/d ln V of 0.21 eV and the stretched side −0.21, and neither counts as a result.", "The least direct gap changes by +2 meV when squeezed and by −9 meV when stretched, so its dE/d ln V is −0.27 eV and its dE/dP is 1.7 meV per GPa. The two sides differ, so that slope is rough.", "The integral of the spin density's size, which is 0.59 μB per atom, changes by −0.13% when squeezed and by +0.13% when stretched, so d ln m/d ln V is 0.07.", "A slope of under 1 eV in the volume is within the method's error, so even its sign is unsure."]}, "run_times": {"this_property": ["r²SCAN+U relaxation in a fixed cell, 7 runs (32 atoms, 108 k-points, spin-polarised): from 36 s (2 steps) to 62 s (4 steps) on 16 vCPUs (AMD EPYC), summing to 5.3 min.", "r²SCAN+U single point with band energies, 3 runs (32 atoms, 108 k-points, bands at 43 k-points, spin-polarised): 34 to 38 s each on 16 vCPUs (AMD EPYC), summing to 1.8 min.", "Together these used 1.9 vCPU-hours."]}}